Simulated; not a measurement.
{"guest": "Zr", "face": "IrSi(011)", "about": "Zr in place of Si, from the face inwards. That bears on whether it gathers at the face of a growing film of IrSi, or is buried in it. The face was cut from the crystal with a = 5.56, b = 3.29, c = 6.27 Å, with Si outermost.", "method": "Plane-wave PAW DFT in VASP 6.6.1, with its usual datasets at 450 eV. rev-vdW-DF2 made the structures, from the proposals of the learned potential PET-MAD. RPBE, BEEF-vdW and r²SCAN+rVV10 are single points on those, with all lengths scaled to each one's own lattice. The face is an ideal one, in a small cell with no other defect, and energies are electronic unless they say otherwise. The slab is Ir32Si32, 10.3 Å thick with its lowest 20 atoms held, in a cell of 0.79 nm² by 24.1 Å. Its k-mesh is 3×3 for structures and 4×4 shifted for energies, which are extrapolated from a Gaussian smearing of 0.2 eV, and have a dipole correction. The slab's runs have no spin, and each state was tested for a magnet from one start in rev-vdW-DF2. Against rev-vdW-DF2's, lengths are +0.6% in RPBE, +0.3% in BEEF-vdW, -0.5% in r²SCAN+rVV10. The guest is counted from solid Zr, and the atom that it replaces from solid Si, which needn't be in equilibrium with this compound.", "search": "One Si atom was replaced in each of 4 of its planes. At each site, PET-MAD relaxed 32 starts up to 1.5 Å off the site, and DFT the lowest one or two that stayed within 2.4 Å of it and left the other atoms on theirs. Any structure in which whole planes of the film had slid was set aside, even if lower, since these values are for the unfaulted film. The guest may be lower between the atoms, on top of the face, or where a neighbour has filled the site, none of which is sought here, and nor is any barrier.", "known_errors": ["Our check against measurements, mostly quoted ones, had only lone atoms in pure metals, with no halogen and only two on a lattice site. It added the interstitials' zero-point energies. For the deepest H's energy against the enthalpy of solution in the bulk, in 14 cases (H), rev-vdW-DF2 was off by a mean 0.11 eV (24% of their mean size), and by 21% in the changes between them, which met our mark. The first figure is 42% in RPBE, 52% in BEEF-vdW and 23% in r²SCAN+rVV10. For the face's state against the deepest, beside the enthalpy of segregation, in 15 cases (C, S, Si and H), rev-vdW-DF2 was off by a mean 0.29 eV (23% of their mean size), and by 56% in the changes between them, which missed our mark. The first figure is 25% in RPBE, 25% in BEEF-vdW and 30% in r²SCAN+rVV10. Those on a lattice site were off by 0.70 eV (50%) and 0.75 eV (79%), against measurements that we had marked beforehand as weak.", "In random samples, the differences between a case's states and tops moved by a mean 0.01 eV (1% of their mean size) and at most 0.10 eV, in 174 cases, with two more k-points each way in rev-vdW-DF2. Lone atoms' formation energies then moved by a mean 0.01 eV (1% of their mean size) and at most 0.14 eV, in 171 cases. The Bader charges' grid wasn't tested.", "Our DFT code, a second code with its own datasets, differed on the energies between states and tops by a mean 0.02 eV (1% of their mean size) and at most 0.14 eV, in 122 cases, and in r²SCAN+rVV10 by a mean 0.02 eV (1% of their mean size) and at most 0.15 eV, in 122 cases. It didn't repeat the formation energies.", "On lattice sites, a larger slab moved those differences in rev-vdW-DF2 by a mean 0.11 eV (13% of their mean size) and at most 0.53 eV, in 18 cases, and the formation energies by a mean 0.09 eV (5% of their mean size) and at most 0.59 eV, in 20 cases.", "Between the atoms, a larger slab moved those differences in rev-vdW-DF2 by a mean 0.08 eV (4% of their mean size) and at most 0.37 eV, in 9 cases, and the formation energies by a mean 0.05 eV (4% of their mean size) and at most 0.20 eV, in 9 cases.", "With three times the starts, on the same potential, 1 of 119 states and 1 of 15 tops were new or over 0.05 eV lower."], "sites": [{"site_under_the_outermost_atoms_Å": 0.0, "the_guest_lies": "in the site", "formation_energy_eV": {"rev-vdW-DF2": -0.15, "RPBE": -0.07, "BEEF-vdW": -0.11, "r²SCAN+rVV10": -0.28, "range": "0.21 eV, 138% of their mean size", "signs": "agree"}, "in_rev-vdW-DF2": {"move_off_the_site_Å": 0.58, "height_over_the_clean_face's_outermost_atoms_Å": 0.56, "nearest_neighbours_Å": {"Ir": [2.62, 2.66, 2.68, 2.7], "Si": [2.89]}, "bader_charge_e": 1.46, "largest_move_of_a_film_atom_Å": 0.27, "it_and_its_neighbours_Å": "Zr 0.00 0.00 0.56; Ir -2.25 0.49 -0.68; Ir 1.02 -1.92 -0.97; Ir 2.27 0.59 -0.76; Ir -0.10 2.29 -0.87; Si -1.28 -1.53 -1.53"}}, {"site_under_the_outermost_atoms_Å": 1.5, "the_guest_lies": "in the site", "formation_energy_eV": {"rev-vdW-DF2": 0.61, "RPBE": 0.68, "BEEF-vdW": 0.74, "r²SCAN+rVV10": 0.74, "range": "0.13 eV, 19% of their mean size", "signs": "agree"}, "in_rev-vdW-DF2": {"move_off_the_site_Å": 0.67, "height_over_the_clean_face's_outermost_atoms_Å": -1.67, "nearest_neighbours_Å": {"Ir": [2.58, 2.61, 2.64, 2.69, 2.7, 2.74], "Si": [2.82, 3.12]}, "bader_charge_e": 1.63, "largest_move_of_a_film_atom_Å": 0.79, "it_and_its_neighbours_Å": "Zr 0.00 0.00 -1.67; Ir 0.74 -1.94 -0.15; Ir -0.89 -0.75 -4.01; Ir 2.06 0.66 -0.16; Ir 0.46 1.82 -3.60; Ir -2.37 0.68 -0.58; Ir -0.29 2.55 -0.71; Si -1.53 -1.41 0.23; Si -2.94 -0.30 -2.65"}}, {"site_under_the_outermost_atoms_Å": 2.7, "the_guest_lies": "in the site", "formation_energy_eV": {"rev-vdW-DF2": -0.02, "RPBE": 0.02, "BEEF-vdW": 0.08, "r²SCAN+rVV10": 0.01, "range": "0.10 eV, of values near zero", "signs": "too near zero to tell"}, "in_rev-vdW-DF2": {"move_off_the_site_Å": 0.38, "height_over_the_clean_face's_outermost_atoms_Å": -2.3, "nearest_neighbours_Å": {"Ir": [2.53, 2.62, 2.65, 2.72, 2.73, 2.73], "Si": [2.99, 3.02, 3.06]}, "bader_charge_e": 1.68, "largest_move_of_a_film_atom_Å": 0.61, "it_and_its_neighbours_Å": "Zr 0.00 0.00 -2.30; Ir 0.72 0.90 -0.05; Ir -0.86 2.09 -3.63; Ir -0.65 -1.70 -0.38; Ir 2.36 -0.54 -3.55; Ir -2.18 -0.50 -3.86; Ir 0.30 -2.48 -3.40; Si 1.40 1.49 -4.48; Si 2.84 0.44 -1.37; Si -1.67 0.36 0.24"}}, {"site_under_the_outermost_atoms_Å": 4.5, "outcome": "No minimum was found with the guest on that site. DFT's starts ended 2 with whole planes of the film slid sideways."}], "doubts": ["Some of these results are doubtful; see the notes after them."], "notes_on_the_results": {"doubts": ["The state at 1.5 Å has a whole plane of the film shifted sideways by 0.3 Å, so its energy may depend on the slab's size.", "The state at 2.7 Å has a whole plane of the film shifted sideways by 0.3 Å, so its energy may depend on the slab's size."]}, "run_times": ["rev-vdW-DF2 single points on a crystal at several volumes in VASP, 3 runs (2 to 8 atoms): 289 to 931 s each on 16 vCPUs (AMD EPYC, Intel Xeon).", "RPBE single points on a crystal at several volumes in VASP, 3 runs (2 to 8 atoms): 23 to 225 s each on 16 vCPUs (AMD EPYC, Intel Xeon).", "BEEF-vdW single points on a crystal at several volumes in VASP, 3 runs (2 to 8 atoms): 356 to 875 s each on 16 vCPUs (AMD EPYC, Intel Xeon).", "r²SCAN+rVV10 single points on a crystal at several volumes in VASP, 3 runs (2 to 8 atoms): 272 to 589 s each on 16 vCPUs (AMD EPYC).", "a search with the learned potential PET-MAD, 5 runs (64 atoms): 64 to 84 s each on 16 vCPUs (AMD EPYC, Intel Xeon).", "rev-vdW-DF2 relaxation of a slab in VASP, with the learned potential PET-MAD choosing the steps, 7 runs (64 atoms): 976 to 1,583 s each on 16 vCPUs (AMD EPYC, Intel Xeon).", "rev-vdW-DF2 single point on a slab in VASP, with Bader's charges by critic2, 4 runs (64 atoms): 442 to 764 s each on 16 vCPUs (AMD EPYC).", "RPBE, BEEF-vdW and r²SCAN+rVV10 single points on a slab in VASP, 4 runs (64 atoms): 1,729 to 2,955 s each on 16 vCPUs (AMD EPYC, Intel Xeon).", "rev-vdW-DF2 test for spin in VASP, 4 runs (64 atoms): 1,011 to 1,810 s each on 16 vCPUs (AMD EPYC, Intel Xeon)."]}